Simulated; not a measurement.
{"material": "amorphous Ge₁₇Ag₁₀S₇₃", "nominal_atomic_percent": {"Ag": 10.0, "Ge": 17.0, "S": 73.0}, "how_its_cells_were_made": "The learned potential PET-MAD-S 1.6 cooled 6 melts of about 100 atoms (starting temperature 1100 to 1600 K) at 12 to 17 K/ps, under 1 GPa and with its pressure corrected to DFT's, to 45% of their starting temperature, and then to 300 K in a few ps. VASP, in r²SCAN+rVV10 without spin, then relaxed each glass's atoms and volume at 0 K. The melts were cooled under a load, which was chosen to bring six trial glasses near their measured densities. So fast a quench leaves more disorder than a real glass has, and the composition may really crystallise or unmix.", "cell": "Number 6 of 6. One cell's values scatter about the glass's.", "atoms_in_the_cell": {"Ag": 10, "Ge": 17, "S": 73}, "structure": {"method": "A learned potential's quench, last relaxed in r²SCAN+rVV10 by our DFT code.", "cubic_cell_side_angstrom": 13.516, "positions_angstrom": {"Ag": [[12.24, 9.15, 5.68], [9.65, 1.21, 8.97], [3.94, 2.9, 11.93], [10.84, 6.16, 8.61], [6.52, 0.22, 11.28], [4.35, 2.0, 1.75], [13.34, 3.21, 1.23], [7.38, 1.34, 7.17], [0.6, 4.83, 10.51], [8.25, 4.86, 8.47]], "Ge": [[7.33, 4.2, 5.28], [0.59, 5.61, 7.14], [1.14, 0.38, 4.16], [3.08, 12.12, 10.08], [3.82, 10.8, 7.11], [9.73, 6.76, 4.85], [3.42, 4.22, 8.72], [10.88, 3.59, 11.36], [5.67, 5.07, 0.15], [1.76, 6.26, 3.79], [10.97, 6.0, 2.26], [8.27, 6.87, 11.56], [3.28, 8.78, 9.69], [0.35, 9.85, 11.18], [10.11, 9.78, 12.8], [4.82, 7.65, 2.14], [1.65, 0.38, 0.48]], "S": [[9.35, 2.22, 12.24], [7.34, 9.83, 2.57], [8.81, 3.26, 6.54], [7.53, 6.43, 5.17], [6.09, 0.36, 3.04], [8.05, 2.1, 10.65], [2.4, 2.21, 8.49], [2.1, 2.47, 0.39], [0.49, 12.33, 5.7], [10.43, 7.83, 6.6], [0.74, 7.28, 2.04], [2.26, 9.36, 7.81], [5.02, 7.43, 9.27], [13.11, 13.31, 13.21], [0.21, 6.86, 5.3], [6.61, 6.37, 1.74], [11.88, 1.0, 0.8], [6.15, 13.13, 5.04], [1.96, 12.79, 2.44], [0.91, 11.93, 10.51], [9.89, 11.3, 0.91], [13.02, 5.81, 1.3], [6.68, 13.02, 8.6], [6.41, 5.69, 11.63], [12.81, 1.64, 3.78], [13.24, 6.56, 8.88], [12.85, 3.48, 12.16], [3.49, 10.97, 4.85], [3.12, 4.91, 10.74], [8.64, 7.13, 9.45], [8.12, 8.75, 12.77], [3.89, 6.85, 4.08], [3.44, 5.53, 0.35], [11.84, 8.45, 13.32], [3.47, 12.8, 13.19], [10.67, 4.82, 4.11], [11.12, 11.99, 7.41], [10.29, 7.97, 2.99], [3.17, 3.0, 3.81], [4.38, 10.47, 10.69], [0.4, 2.75, 8.6], [2.68, 1.63, 5.26], [5.42, 8.07, 7.36], [10.74, 0.38, 6.96], [8.84, 12.74, 13.36], [9.67, 4.93, 0.72], [3.41, 12.81, 7.98], [10.18, 5.76, 12.4], [5.33, 3.59, 6.16], [11.94, 9.46, 10.04], [7.52, 10.07, 4.6], [5.91, 10.07, 7.54], [2.07, 9.62, 4.51], [5.34, 9.83, 2.16], [8.47, 12.31, 9.39], [1.43, 4.05, 3.48], [10.85, 10.93, 11.0], [10.72, 3.57, 9.19], [11.64, 0.3, 2.75], [5.61, 3.72, 8.24], [6.92, 12.14, 13.11], [7.74, 1.58, 2.99], [7.9, 12.06, 5.0], [3.83, 0.29, 11.42], [5.92, 2.9, 0.06], [0.14, 10.75, 4.5], [2.81, 5.58, 7.06], [7.1, 3.52, 3.13], [1.73, 8.1, 11.11], [13.28, 9.91, 13.37], [3.6, 7.58, 0.3], [9.36, 11.03, 8.01], [13.34, 3.51, 6.77]]}}, "density": {"method": "The volume that VASP's r²SCAN+rVV10 gave after the learned potential's quench.", "known_error": "It was about 4% under the measured density in 32 chalcogenide glasses and films.", "g_per_cm3": 3.13}, "thermal_conductivity": {"method": "Calculated by the harmonic theory of Allen and Feldman, in r²SCAN+rVV10 without spin, by our plane-wave PAW DFT code. That relaxed the cell's atoms again at its volume, to 0.003 eV/Å, and found its force constants by perturbation theory, at 420 eV and Γ. They were interpolated to 4×4×4 wavevectors. The long-ranged forces of the Born charges are left out in this cell, where the filled and empty levels at that k-point, which may be a defect's, lie within 0.5 eV, and the levels there are smeared by 0.05 eV. A mode's diffusivity sums its couplings to the others by the heat flux, and we gave that sum's delta function a Gaussian's standard deviation of 0.59 meV, which is four spacings of the lower half of the modes. The modes have Bose–Einstein statistics, and the structure is frozen at every temperature. Anharmonicity, the long free paths of sound waves, any electrons' heat and a film's interfaces are left out.", "known_error": "It usually reads low, and it failed its check on changes. For about 35 chalcogenide glasses and films at room temperature, it gave a median of about 0.75 of the measured value, and 0.6 to 1.15 for eight in ten. Most bulk selenides read about 0.7, as did Ge₂Sb₂Te₅, the best-measured film, while one laboratory's films and two Te-rich glasses mostly read high. It followed the changes among bulk Ge–Ga–Se glasses, but among like tellurides it did worse than assuming none. Other temperatures are unchecked, and many such glasses soften or crystallise below 600 K.", "at_300_k_w_per_m_k": 0.187, "along_x_y_and_z_at_300_k_w_per_m_k": [0.187, 0.182, 0.193], "by_temperature_w_per_m_k": {"100 K": 0.161, "150 K": 0.176, "200 K": 0.182, "250 K": 0.185, "300 K": 0.187, "400 K": 0.19, "500 K": 0.191, "600 K": 0.191}}, "run_times": ["r²SCAN+rVV10 relaxation, perturbation theory and Allen–Feldman sums in our DFT code (100 atoms): 752 s on 16 vCPUs (AMD EPYC)."]}